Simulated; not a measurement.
{"kind": "a ferroelectric domain wall's energy and its barrier to moving", "material": "BeO", "phase": "wurtzite (P6₃mc), whose non-polar parent has flat hexagonal layers. That phase is assumed, and needn't be the stable one, nor switch in practice", "condition": "a bulk crystal strained across its polar axis, by +2% in both directions, with c relaxed, as in a film", "wall": "180° wall on (21-30), an IDB* with a kink every 2½ cells, whose step moves those kinks", "method": "Plane-wave PAW DFT at 0 K, with no applied field and no zero-point energy, in our DFT code, whose builds are named with the runs below. The main method is r²SCAN+rVV10, on whose forces the structures were relaxed. The periodic cell has 108 sites and two walls, and is 24 Å long. Its first two vectors are the single domain's, and its third was free, under that domain's own stress, so that the energies are enthalpies. The two domains were joined at a plane and relaxed, from 3 starts. The learned potential PET-MAD then relaxed 15 shaken or shifted copies of one wall, and found no other low form that passed our tests. The step is a climbing elastic band of 7 images, on which one wall moves by 0.90 Å to its next like place, everywhere at once. PET-MAD relaxed 4 starting paths, and DFT 2 of them, with steps that the potential proposed. All that was done again in r²SCAN and PBEsol, each from its own relaxed crystal. The values in LDA and HSE06 are single points on the main method's structures, stretched to each one's own lattice, which tend to agree better than separate relaxations would. Our DFT code's energies are on a 4×3×1 k-mesh through Γ, where the relaxations had it shifted, at a cutoff of 540 eV (510 in HSE06). Its search for lower electronic states was on for each of those points, which were closed shells, without spin. A real wall moves far more easily, by small nuclei and with the help of heat.", "numerical_checks": "In a few early wurtzites and PbTiO₃, VASP's wall energies and barriers on the same structures lay within 3% of these. In 19 walls a search three times as wide changed no energy by over 0.1%, and lowered no barrier by over 3.4 mJ/m² (7%). In short cells of 17 wurtzites and PbTiO₃ the RPA's wall energies lay 3 to 14% over r²SCAN's, and its barriers within 9%. In AgI, CuI and CuBr its energies were 25 to 290% higher, and its barriers up to 41%. In nine fluorites its energies lay within 3%, but for the Pbca wall's, which were about 10 mJ/m² (35 to 71%) lower, and its barriers were up to 54% higher. In longer cells GaN's values moved by under 1%, and the energy and barrier of PbTiO₃'s 90° wall by 1.5 and 11%.", "series": ["The 180° wall on (21-30), an IDB* with a kink every 2½ cells, whose step moves those kinks, in bulk BeO that is strained across its polar axis, changing the biaxial strain"], "lab_check": "No measured barrier or binding energy was found, nor any directly measured wall energy, so those are unchecked. The main method met five of six marks on walls' structure and gap, which were set beforehand. At GaN's (10-10) wall one domain's Ga layers lie 7.5 pm along c from the other's N layers, against a measured 8 ± 1 (7% less), and the wall expands by 4.7 pm, against 0 ± 4, which is the miss (1.7% of the planes' spacing; Labat et al., doi:10.1021/acsnano.5b03857). That plane is lower than (11-20), as is seen. The gap there is unchanged within 0.4%, where luminescence suggests a fall of 0.55% (arXiv:1607.04036). That met its mark only barely, so small changes of a gap shouldn't be trusted. In GaN with 31% Sc, the steps between facing columns are 2% larger for the metals, and 15% smaller for N, than those imaged in a film that its authors modelled at that share (arXiv:2312.08645).", "wall_energy_mJ_per_m2": {"r²SCAN+rVV10": 236.2, "r²SCAN": 221.7, "PBEsol": 227.7, "LDA": 254.7, "HSE06": 212.9}, "barrier_to_one_step_mJ_per_m2": {"r²SCAN+rVV10": 176.0, "r²SCAN": 175.1, "PBEsol": 164.5, "LDA": 178.0, "HSE06": 175.9}, "agreement": "The methods agree on the sign of the wall's energy, and span 16% of the largest value. The methods agree on the sign of the barrier, and span 8% of the largest value.", "frame": "The wall lies in the xy plane, with the domain A above it and B below, and a step moves it upwards, so that B grows. From the non-polar parent, A's cations are shifted against its anions towards +x, and B's towards −x, and at a 90° wall both towards +z as well. A row is a line of atoms along x.", "in_r²SCAN+rVV10": {"single_domain": {"lattice_Å": {"a": 2.741, "c": 4.333}, "tensile_stress_GPa": {"a": 10.3, "c": 0.0}, "change_of_polarisation_as_the_wall_passes_by_Berry_phases_µC_per_cm2": 237.6}, "expansion_across_the_wall_pm": 3, "offset_of_A's_cation_lattice_from_B's_along_x_and_y_pm": [68, 0], "rows_across_the_wall": {"columns": "element, height above the wall (Å), shift along x (Å) from the middle of its three anions in the basal plane and the two along c", "rows": ["Be -5.7 -0.520", "Be -5.1 -0.519", "Be -4.8 -0.519", "Be -4.2 -0.518", "Be -3.9 -0.521", "Be -3.3 -0.520", "Be -3.0 -0.522", "Be -2.4 -0.521", "Be -2.1 -0.523", "Be -1.5 -0.523", "Be -1.2 -0.440", "Be -0.6 -0.441", "Be -0.3 -0.441", "Be 0.3 0.441", "Be 0.6 0.441", "Be 1.2 0.440", "Be 1.5 0.523", "Be 2.1 0.523", "Be 2.4 0.521", "Be 3.0 0.522", "Be 3.3 0.520", "Be 3.9 0.521", "Be 4.2 0.518", "Be 4.8 0.520", "Be 5.1 0.519", "Be 5.7 0.520", "Be 6.0 0.520"]}, "bonds_and_charges": {"about": "An ion's neighbours are the counter-ions within 1.27 times the mean of its three shortest bonds.", "in_a_domain": {"Be": {"ions_by_number_of_neighbours": {"4": 2}, "shortest_mean_longest_bond_Å": [1.647, 1.661, 1.666], "least_and_most_Bader_charge": [1.76, 1.76]}, "O": {"least_and_most_Bader_charge": [-1.76, -1.76]}}, "within_2.9_Å_of_the_wall": {"Be": {"ions_by_number_of_neighbours": {"4": 12}, "shortest_mean_longest_bond_Å": [1.63, 1.655, 1.679], "least_and_most_Bader_charge": [1.76, 1.76]}, "O": {"least_and_most_Bader_charge": [-1.76, -1.76]}}, "the_same_at_the_top_of_the_step": {"Be": {"ions_by_number_of_neighbours": {"3": 1, "4": 12}, "shortest_mean_longest_bond_Å": [1.605, 1.652, 1.7], "least_and_most_Bader_charge": [1.76, 1.77]}, "O": {"least_and_most_Bader_charge": [-1.77, -1.75]}}}, "step": {"wall's_area_in_the_cell_Å2": 31.4, "images'_energies_meV": [0, 167, 345, 259, 345, 223, 53, 1, 0], "share_of_the_step's_dipole_by_formal_charges": [0.0, 0.13, 0.31, 0.5, 0.68, 0.83, 0.94, 1.0, 1.0], "furthest_move": "Be, by 0.67 Å", "order": "The cell's 2 moving rows go one after another.", "field_that_would_tilt_every_image_below_the_start_to_first_order_MV_per_cm": 31.0}}, "in_r²SCAN": {"lattice_Å": {"a": 2.745, "c": 4.339}, "tensile_stress_GPa": {"a": 10.2, "c": 0.0}, "change_of_polarisation_as_the_wall_passes_by_Berry_phases_µC_per_cm2": 237.2}, "in_PBEsol": {"lattice_Å": {"a": 2.746, "c": 4.337}, "tensile_stress_GPa": {"a": 9.7, "c": 0.0}, "change_of_polarisation_as_the_wall_passes_by_Berry_phases_µC_per_cm2": 235.9}, "band_edges": {"about": "On the k-mesh, with the potentials lined up in the middles of the domains.", "r²SCAN+rVV10": {"gap_of_a_single_domain_eV": 8.095, "gap_of_the_cell_with_walls_eV": 8.005, "shifts_of_its_valence_and_conduction_edges_eV": [0.06, -0.03]}, "HSE06": {"gap_of_a_single_domain_eV": 9.207, "gap_of_the_cell_with_walls_eV": 9.123, "shifts_of_its_valence_and_conduction_edges_eV": [0.06, -0.02]}}, "structure_in_r²SCAN+rVV10": {"about": "The atoms within 5.5 Å of the plane where the domains were joined, in Å.", "cell": [[4.333, 0.0, 0.0], [0.0, 7.251, 0.0], [0.0, 2.592, 24.279]], "atoms": ["Be -0.424 2.588 -5.097", "O 2.262 2.589 -5.097", "Be 1.743 4.143 -4.798", "O 0.096 4.142 -4.799", "Be -0.423 -0.001 -4.199", "O 2.262 0.000 -4.199", "Be 1.742 1.554 -3.904", "O 0.096 1.554 -3.902", "Be -0.424 4.661 -3.305", "O 2.262 4.660 -3.304", "Be 1.741 6.212 -3.008", "O 0.095 6.213 -3.005", "Be -0.424 2.069 -2.399", "O 2.265 2.072 -2.403", "Be 1.741 3.623 -2.102", "O 0.098 3.622 -2.105", "Be -0.427 6.739 -1.498", "O 2.266 6.735 -1.506", "Be 1.752 1.025 -1.240", "O 0.091 1.027 -1.232", "Be -0.417 4.171 -0.633", "O 2.260 4.161 -0.629", "Be 1.751 5.682 -0.338", "O 0.093 5.691 -0.332", "Be 0.252 1.569 0.339", "O 1.909 1.560 0.333", "Be 2.419 3.080 0.634", "O -0.257 3.090 0.630", "Be 0.251 6.226 1.241", "O 1.912 6.224 1.232", "Be 2.430 0.512 1.499", "O -0.263 0.516 1.507", "Be 0.262 3.628 2.103", "O 1.904 3.630 2.105", "Be 2.427 5.182 2.400", "O -0.262 5.179 2.404", "Be 0.262 1.039 3.009", "O 1.908 1.038 3.006", "Be 2.427 2.590 3.306", "O -0.259 2.591 3.305", "Be 0.261 5.697 3.905", "O 1.907 5.697 3.903", "Be 2.426 7.252 4.200", "O -0.259 7.251 4.200", "Be 0.260 3.108 4.799", "O 1.907 3.109 4.800", "Be 2.426 4.663 5.098", "O -0.260 4.662 5.098"]}, "run_times": ["r²SCAN+rVV10 relaxation of the unit cell in our DFT code, with starts or steps proposed by the learned potential PET-MAD, and its Berry phases, 2 runs (4 atoms): 26 to 38 s each on 8 vCPUs (AMD EPYC).", "r²SCAN+rVV10 relaxations and elastic bands of a clean wall in our DFT code, with starts or steps proposed by the learned potential PET-MAD (108 atoms): 921 s on 16 vCPUs (AMD EPYC).", "r²SCAN+rVV10 single points in our DFT code, with a search for lower electronic states (108 atoms): 49 s on 16 vCPUs (AMD EPYC).", "LDA relaxation of the unit cell in our DFT code, with starts or steps proposed by the learned potential PET-MAD, and its Berry phases, 2 runs (4 atoms): 24 to 32 s each on 8 vCPUs (AMD EPYC).", "LDA single points in our DFT code, with a search for lower electronic states (108 atoms): 18 s on 16 vCPUs (AMD EPYC).", "HSE06 relaxation of the unit cell in our DFT code, with starts or steps proposed by the learned potential PET-MAD, 2 runs (4 atoms): 17 to 18 s each on 8 vCPUs (AMD EPYC).", "HSE06 single points in our DFT code, with a search for lower electronic states (108 atoms): 24 s on one H200.", "r²SCAN relaxation of the unit cell in our DFT code, with starts or steps proposed by the learned potential PET-MAD, and its Berry phases, 2 runs (4 atoms): 23 to 28 s each on 8 vCPUs (AMD EPYC).", "r²SCAN relaxations and elastic bands of a clean wall in our DFT code, with starts or steps proposed by the learned potential PET-MAD (108 atoms): 584 s on 16 vCPUs (AMD EPYC).", "r²SCAN single points in our DFT code, with a search for lower electronic states (108 atoms): 31 s on 16 vCPUs (AMD EPYC).", "PBEsol relaxation of the unit cell in our DFT code, with starts or steps proposed by the learned potential PET-MAD, and its Berry phases, 2 runs (4 atoms): 20 to 27 s each on 8 vCPUs (AMD EPYC).", "PBEsol relaxations and elastic bands of a clean wall in our DFT code, with starts or steps proposed by the learned potential PET-MAD (108 atoms): 442 s on 16 vCPUs (AMD EPYC).", "PBEsol single points in our DFT code, with a search for lower electronic states (108 atoms): 53 s on 16 vCPUs (AMD EPYC)."]}